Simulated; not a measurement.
{"formula": "Mn2Au6Al", "space_group": "P4_2/mnm", "property": "relaxed structure and formation energy", "method": {"name": "r²SCAN", "program": "our DFT code", "known_error": "On magnetic metals in our tests, it missed measured formation enthalpies by 0.08 eV per atom and volumes by 2% on average. Its competing phases and elements may have used any of our builds. Put on one zero, their energies agreed within 0.13 meV per atom in nine of ten, but about one magnetic run in fifty ended in another state."}, "notes": ["A learned potential took the relaxation's first steps, and DFT finished it. No distortion of lower symmetry was looked for, except any that an order of spins or orbitals brings, so the crystal may be unstable against one.", "The values with spin–orbit coupling rest on a further run, with no atom moved and the spins started along c. All the others leave it out. In our tests on six compounds, our DFT code and VASP differed by 0.01 eV per atom on average in the coupling's effect on the formation energy.", "The hull is built from a list of measured and predicted phases of these elements, in the same method. Most of those were relaxed by a learned potential and then loosely by DFT, which in a few left the potential's cell as it was.", "In our tests the cohesive energies of 22 transition metals missed by 0.4 eV per atom on average, and a compound carries its elements' errors in proportion.", "The states at the Fermi level are averaged over about 0.1 eV.", "A label such as Au1 counts that element's sites, in the structure's order.", "The formation energy is relative to antiferromagnetic δ-Mn (lower in r²SCAN than its usual form), fcc Au and fcc Al.", "Our list of phases has no other structure of this formula, so none was compared.", "r²SCAN can give a metal moments that are too large, or that the real one lacks, and can choose the wrong order."], "values": {"formation_energy_eV_per_atom": -0.3, "energy_above_hull_meV_per_atom": 8, "cohesive_energy_eV_per_atom": 3.7, "band_gap_eV": 0.0, "states_at_fermi_level_per_eV_per_atom": 0.25, "unenhanced_sommerfeld_coefficient_mJ_per_K2_per_mol_of_atoms": 0.58, "density_g_per_cm3": 14.6, "volume_Å3_per_atom": 16.66, "magnetic_order": "antiferromagnetic", "kind_of_order_is_decided_in_this_method": true, "net_moment_μB_per_formula_unit": 0.0, "formation_energy_with_spin_orbit_eV_per_atom": -0.312, "band_gap_with_spin_orbit_eV": 0.0, "states_at_fermi_level_with_spin_orbit_per_eV_per_atom": 0.25, "dimensions_of_bonding": 3, "is_polar": false, "nearest_neighbours_Å": {"Au–Al": 2.64, "Mn–Au": 2.75}, "neighbours": {"Mn": "10 Au (2 at 2.75, 6 at 2.79 and 2 at 2.97 Å) and 2 Al at 3.18 Å", "Au1": "2 Al at 2.64 Å, 4 Mn (2 at 2.79 and 2 at 2.97 Å) and 7 Au (2 at 2.90, 4 at 2.99 and 1 at 3.04 Å)", "Au2": "1 Al at 2.70 Å, 3 Mn (1 at 2.75 and 2 at 2.79 Å) and 8 Au at 2.90 to 3.02 Å [cuboctahedron]", "Al": "8 Au (4 at 2.64 and 4 at 2.70 Å) and 4 Mn at 3.18 Å"}, "lowest_mixture_of_other_formulas": [{"formula": "MnAu4Al", "space_group": "C2/m", "share_of_atoms": 0.667, "formation_energy_eV_per_atom": -0.311, "structure_is_by_analogy": true}, {"formula": "MnAu2", "space_group": "I4/mmm", "share_of_atoms": 0.333, "formation_energy_eV_per_atom": -0.299, "structure_is_from": "the Materials Project"}], "energy_above_that_mixture_meV_per_atom": 8}, "structure": {"cell": {"a": 8.334, "c": 4.318}, "sites": [["Mn", "4f", 0.3019, 0.3019, 0], ["Au", "4g", 0.3709, 0.6291, 0], ["Au", "8i", 0.0268, 0.6768, 0], ["Al", "2a", 0, 0, 0]], "relaxed_in": "r²SCAN", "before_relaxation": {"source": "a calculated one from the Alexandria database", "space_group": "P4_2/mnm", "cell": {"a": 8.401, "c": 4.311}, "sites": [["Mn", "4f", 0.3027, 0.3027, 0], ["Au", "4g", 0.3691, 0.6309, 0], ["Au", "8i", 0.0256, 0.6777, 0], ["Al", "2a", 0, 0, 0]]}}, "run_times": {"relaxation_and_ground_state": ["The learned potential PET-OMat, first guess at the structure, which DFT may not use (18 atoms): 8 s on 4 vCPUs (Intel Xeon).", "Our DFT code, r²SCAN single point (18 atoms, 32 k-points, spin-polarised): 19 s on 4 vCPUs (Intel Xeon).", "Our DFT code, r²SCAN single point, 20 runs (spin-polarised): from 9 s (18 atoms, 160 k-points, light settings) to 2.5 min (36 atoms, 96 k-points, light settings) on 16 vCPUs, summing to 13 min.", "Our DFT code, r²SCAN relaxation, 2 runs (spin-polarised): 22 s (18 atoms, 160 k-points, 5 steps) and 43 s (36 atoms, 144 k-points, 4 steps) on 16 vCPUs (AMD EPYC).", "Our DFT code, r²SCAN single point with band energies (36 atoms, 144 k-points, bands at 72 k-points, spin-polarised): 2.3 min on 16 vCPUs (AMD EPYC).", "Our DFT code, r²SCAN single point with density of states (36 atoms, 32 k-points, 256-point k-mesh for the density of states, spin-polarised): 54 s on 16 vCPUs (AMD EPYC).", "Our DFT code, r²SCAN+SOC single point with density of states (36 atoms, 32 k-points, 256-point k-mesh for the density of states): 3.5 min on 16 vCPUs (AMD EPYC).", "Together these used 5.6 vCPU-hours."]}}